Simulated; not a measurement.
{"formula": "AgMnF4·4H2O", "space_group": "P2_1/m", "property": "relaxed structure and formation energy", "method": {"name": "r²SCAN+U+rVV10 (U = 1.7 eV on Mn)", "program": "dft", "known_error": "On molecular and organic crystals with hydrogen in our tests, none with a Hubbard U, it put 14 formation energies 0.1 eV per atom below their measured enthalpies, and made volumes 5% too small, on average. Its competing phases and elements may have used any of our builds. Put on one zero, their energies agreed within 0.13 meV per atom in nine of ten, but about one magnetic run in fifty ended in another state."}, "notes": ["The hull is built from a list of measured and predicted phases of these elements, in the same method. Most of those were relaxed by a learned potential and then loosely by DFT, which in a few left the potential's cell as it was.", "The energies of the metals with a U, and of O₂, F₂ and Cl₂, each have a shift that is fitted to measured formation enthalpies.", "In our tests on fluorides of Cr and Co, the method favoured the metal's higher valence by about 0.2 eV per metal atom, which bears on the energy above the hull.", "The formation energy leaves out zero-point energy, which matters with so much hydrogen.", "A label such as O1 counts that element's sites, in the structure's order.", "Our list of phases has no other structure of this formula, so none was compared.", "In our tests on oxides, the gap in r²SCAN with a U missed measured ones by 0.5 eV on average, and was about as often too wide as too narrow.", "r²SCAN+U+rVV10 can choose the wrong magnetic order, or give one to a crystal that really has none."], "caution": "Some of these results are doubtful; see the notes after them.", "structure": {"cell": {"a": 6.555, "b": 7.114, "c": 7.459, "beta": 104.31}, "sites": [["Ag", "2e", 0.0441, 0.25, 0.0642], ["Mn", "2e", 0.2753, 0.25, 0.5427], ["O", "2e", 0.0456, 0.25, 0.6577], ["O", "2e", 0.5239, 0.25, 0.4492], ["O", "4f", 0.2373, 0.5184, 0.003], ["H", "4f", 0.0436, 0.6321, 0.3624], ["H", "4f", 0.2984, 0.4976, 0.8977], ["H", "4f", 0.3538, 0.5437, 0.11], ["H", "4f", 0.4532, 0.635, 0.6204], ["F", "4f", 0.1491, 0.0522, 0.3687], ["F", "4f", 0.4113, 0.0456, 0.72]], "relaxed_in": "r²SCAN+U+rVV10 (U = 1.7 eV on Mn)", "before_relaxation": {"source": "a calculated one from the Materials Project", "space_group": "P2_1/m", "cell": {"a": 7.018, "b": 7.172, "c": 7.483, "beta": 104.51}, "sites": [["Ag", "2e", 0.0385, 0.25, 0.0377], ["Mn", "2e", 0.2664, 0.25, 0.5504], ["O", "2e", 0.042, 0.25, 0.6629], ["O", "2e", 0.4986, 0.25, 0.4459], ["O", "4f", 0.2315, 0.5215, 0.0086], ["H", "4f", 0.0431, 0.6309, 0.3653], ["H", "4f", 0.2928, 0.5068, 0.9031], ["H", "4f", 0.3423, 0.5405, 0.1197], ["H", "4f", 0.4693, 0.6356, 0.6186], ["F", "4f", 0.1439, 0.0495, 0.3748], ["F", "4f", 0.4041, 0.0386, 0.7272]]}}, "values": {"formation_energy_eV_per_atom": -1.474, "energy_above_hull_meV_per_atom": 7, "band_gap_eV": 0.16, "gap_is_direct": true, "least_direct_gap_eV": 0.16, "density_g_per_cm3": 3.06, "volume_Å3_per_atom": 9.36, "magnetic_order": "ferromagnetic", "kind_of_order_is_decided_in_this_method": false, "net_moment_μB_per_formula_unit": 4.0, "dimensions_of_bonding": 1, "is_polar": false, "nearest_neighbours_Å": {"O–H": 0.98, "H–F": 1.48, "Mn–O": 1.91, "Ag–O": 2.4}, "neighbours": {"Ag": "4 O (2 at 2.40 and 2 at 2.43 Å) and 2 F at 2.62 Å [distorted AgO₄F₂ trigonal prism]", "Mn": "2 O at 1.91 and 1.92 Å and 4 F (2 at 1.95 and 2 at 2.02 Å) [MnO₂F₄ octahedron]", "O1 and O2": "2 H at 1.00 to 1.01 Å (110 to 112° apart) and 1 Mn at 1.91 to 1.92 Å", "O3": "2 H at 0.98 Å (107° apart) and 2 Ag at 2.40 and 2.43 Å (Ag–O–Ag 100°)", "H1": "1 O at 1.01 Å, facing 1 F at 1.48 Å (O–H···F 171°)", "H2, H3 and H4": "1 O at 0.98 to 1.00 Å, facing 1 F at 1.54 to 1.74 Å (O–H···F 167 to 178°)", "F1": "1 H at 1.48 Å (bonded to another atom), 1 Mn at 1.95 Å and 1 Ag at 2.62 Å (Mn–F–Ag 100°)", "F2": "1 H at 1.54 Å (bonded to another atom) and 1 Mn at 2.02 Å"}, "shortest_distances_of_other_pairs_Å": {"Ag–Mn": 3.52, "Ag–Ag": 3.69}, "lowest_mixture_of_other_formulas": [{"formula": "H2O", "space_group": "R-3", "share_of_atoms": 0.667, "formation_energy_eV_per_atom": -1.085, "structure_is_from": "the Materials Project"}, {"formula": "AgMnF4", "space_group": "P2_1/c", "share_of_atoms": 0.333, "formation_energy_eV_per_atom": -2.272, "structure_is_from": "our own calculations"}], "energy_above_that_mixture_meV_per_atom": 7}, "notes_on_the_results": {"notes": ["DFT reaches this structure both by itself and after a learned potential has taken the relaxation's first steps. No distortion of lower symmetry was looked for, except any that an order of spins or orbitals brings, so the crystal may be unstable against one.", "The lowest orders that were compared lie within 1 meV per magnetic atom of each other, so in this method the crystal would order only below about 10 K, if at all, unless other pairs of spins couple more strongly.", "Through its 4 O and 2 F, Ag shares edges with 2 Ag and 1 Mn. Through its 2 O and 4 F, Mn shares an edge with 1 Ag.", "The strongest bonds, judged by their lengths, form chains, and the shortest contact between those is H–F at 1.48 Å. Between atoms other than H it is O–F at 2.48 Å.", "The formation energy is relative to fcc Ag, Mn's fitted energy, O₂'s fitted energy, H₂ molecules and F₂'s fitted energy.", "The relaxed crystal is itself among the listed phases, one from the Materials Project, and the Materials Project or the COD lists a sample in its space group.", "The magnetic order is undecided, since the lowest states are too close to rank with confidence.", "Occupations of the d shells' natural orbitals, out of 1 for each spin, with U = 1.7 eV on Mn: Mn, majority 1.00 × 2, 0.99 × 2, 0.38 and minority 0.22, 0.14, 0.07, 0.05 × 2.", "The electrons with a U may settle in several states, and this is the lowest that a search found in this cell.", "The band gap is direct, at Γ. Both edges of the gap belong to the majority spin. The valence bands are as high at the zone-boundary point k = (0, 0, 0.5), to within 0.01 eV. Here k is in the reciprocal axes of the conventional cell."]}, "run_times": {"relaxation_and_ground_state": ["The learned potential PET-OMat, first guess at the structure, which DFT may not use (36 atoms): 13 s on 4 vCPUs (AMD EPYC).", "r²SCAN+U+rVV10 single point, 26 runs (spin-polarised): from 10 s (36 atoms, 16 k-points, light settings) to 54 s (36 atoms, 128 k-points) on 16 vCPUs (Intel Xeon), summing to 12 min.", "r²SCAN+U+rVV10 search for the lowest filling of the orbitals, 3 runs (36 atoms, spin-polarised, light settings): from 45 s to 2.8 min (both of those: 12 k-points) on 4 vCPUs (Intel Xeon), summing to 6.1 min.", "r²SCAN+U+rVV10 relaxation, 6 runs (spin-polarised): from 18 s (36 atoms, 30 k-points, 2 steps) to 2.1 min (36 atoms, 120 k-points, 10 steps) on 16 vCPUs (Intel Xeon), summing to 5.6 min.", "r²SCAN+U+rVV10 single point with band energies, 2 runs (36 atoms, 120 k-points, spin-polarised): 39 s (bands at 22 k-points) and 57 s (bands at 126 k-points) on 16 vCPUs (Intel Xeon).", "Together these used 5.6 vCPU-hours."]}}